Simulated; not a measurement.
{"formula": "C7H7N3O", "space_group": "P2_1/c", "property": "band gap", "method": {"name": "HSE06, without phonons or spin–orbit coupling, but for the values that name the coupling", "program": "dft", "known_error": "In our tests on crystals of molecules or rare-gas atoms, HSE06's gap was 2 to 4.6 eV narrower than our G₀W₀'s and 3.8 narrower than one measured band gap, though 0.3 above one edge of absorption."}, "notes": ["Coordinates of k are in the reciprocal axes of the conventional cell."], "values": {"band_gap_eV": 4.13, "gap_type": "direct", "valence_top_at": "zone-boundary point k = (0.5, 0, 0)", "conduction_bottom_at": "zone-boundary point k = (0.5, 0, 0)", "least_direct_gap_eV": 4.13, "band_gap_with_spin_orbit_eV": 4.13}, "structure": {"cell": {"a": 7.197, "b": 9.855, "c": 9.073, "beta": 94.06}, "sites": [["C", "4e", 0.0833, 0.0246, 0.176], ["C", "4e", 0.214, 0.5099, 0.9415], ["C", "4e", 0.2305, 0.6494, 0.963], ["C", "4e", 0.2733, 0.085, 0.5504], ["C", "4e", 0.3111, 0.6906, 0.0984], ["C", "4e", 0.3547, 0.042, 0.687], ["C", "4e", 0.3727, 0.5963, 0.2084], ["H", "4e", 0.0269, 0.5944, 0.3631], ["H", "4e", 0.0249, 0.5771, 0.6844], ["H", "4e", 0.1832, 0.7212, 0.8782], ["H", "4e", 0.249, 0.1164, 0.0517], ["H", "4e", 0.3272, 0.7015, 0.6193], ["H", "4e", 0.4007, 0.1138, 0.7721], ["H", "4e", 0.4367, 0.6332, 0.3125], ["O", "4e", 0.2297, 0.0215, 0.084], ["N", "4e", 0.1448, 0.0673, 0.326], ["N", "4e", 0.1613, 0.1995, 0.3594], ["N", "4e", 0.2371, 0.2121, 0.493]], "relaxed_in": "r²SCAN+rVV10", "starting_structure": "a measured one from the Crystallography Open Database"}, "ground_state": {"method": "r²SCAN+rVV10", "program": "dft", "energy_above_hull_meV_per_atom": 264, "band_gap_eV": 3.35, "magnetic_order": "none"}, "notes_on_the_results": {"notes": ["Spin–orbit coupling doesn't change the gap in r²SCAN on this structure, and so is taken not to change HSE06's.", "The remaining notes are on the crystal's structure and ground state.", "Its volume ends 8% smaller than in the measured structure from which it began. The calculation leaves out thermal and zero-point expansion."]}, "run_times": {"this_property": ["HSE06 single point with band energies (72 atoms, 12 k-points, bands at 6 k-points): 58 s on 16 vCPUs (Intel Xeon).", "r²SCAN single point, 2 runs (72 atoms): 11 s (16 k-points) and 41 s (72 k-points) on 16 vCPUs (Intel Xeon).", "r²SCAN single point with band energies, 3 runs (72 atoms, 16 k-points): from 17 s (bands at 16 k-points) to 22 s (bands at 69 k-points) on 16 vCPUs, summing to 58 s.", "r²SCAN+SOC single point with band energies (72 atoms, 16 k-points, with a search for the band edges over many further k-points): 28 s on 16 vCPUs (Intel Xeon).", "Together these used 52 vCPU-minutes.", "Of these, the runs added for a study of the band edges with spin–orbit coupling (methods run: r²SCAN, r²SCAN+SOC) used 37 vCPU-minutes.", "A calculation may also rest on runs that weren't added for it."]}}